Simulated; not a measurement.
{"formula": "SrLaMg2Ru", "space_group": "P4/mmm", "property": "electric field gradients and quadrupole couplings", "method": {"name": "r²SCAN", "program": "dft", "known_error": "In our tests on 74 crystals, 83 quadrupole couplings of various elements lay typically 10% from the measured ones, and within 25% four times in five, though small ones can be far off."}, "notes": ["The gradients are for atoms at rest. Vzz is the tensor's principal value of largest size. A coupling is the size of eQVzz/h, for the isotope's tabulated quadrupole moment Q (Stone, IAEA, INDC(NDS)-0833, 2021)."], "caution": "Some of these results are doubtful; see the notes after them.", "structure": {"cell": {"a": 5.388, "c": 5.075}, "sites": [["Sr", "1a", 0, 0, 0], ["La", "1c", 0.5, 0.5, 0], ["Mg", "2e", 0, 0.5, 0.5], ["Ru", "1d", 0.5, 0.5, 0.5]], "relaxed_in": "r²SCAN", "starting_structure": "a calculated one from the Alexandria database"}, "values": {"sites": {"Sr": {"Vzz_1e21_V_per_m2": -0.11, "asymmetry": 0.0, "isotope": "87Sr", "quadrupole_coupling_size_MHz": 0.81, "highest_NQR_line_MHz": 0.135}, "La": {"Vzz_1e21_V_per_m2": 20.4, "asymmetry": 0.0, "Vzz_axis": "along c (towards a neighbouring Ru)", "isotope": "139La", "quadrupole_coupling_size_MHz": 102, "highest_NQR_line_MHz": 21.8}, "Mg": {"Vzz_1e21_V_per_m2": -3.04, "asymmetry": 0.22, "isotope": "25Mg", "quadrupole_coupling_size_MHz": 14.6, "highest_NQR_line_MHz": 4.35}, "Ru": {"Vzz_1e21_V_per_m2": 15.8, "asymmetry": 0.0, "isotope": "101Ru", "quadrupole_coupling_size_MHz": 176, "highest_NQR_line_MHz": 52.8}}}, "ground_state": {"method": "r²SCAN", "program": "dft", "energy_above_hull_meV_per_atom": 68, "magnetic_order": "none"}, "notes_on_the_results": {"notes": ["At Sr, Mg and Ru, a coarser mesh of k-points may change the gradient by up to a quarter, or by 0.04 × 10²¹ V/m² where it is small."]}, "run_times": {"this_property": ["r²SCAN single point with electric field gradients, 2 runs (5 atoms): 33 s (1,296 k-points) and 64 s (2,662 k-points) on 4 vCPUs (Intel Xeon)."]}}